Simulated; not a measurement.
{"property": "core-level binding energies and their shifts (XPS)", "surface": "hydroxylated α-Al₂O₃(0001), with 15.3 bridging OH per nm²", "species": "CH2 (methylene), adsorbed whole. Its C is bonded to 1 O of the surface.", "structure_from": "r²SCAN+rVV10 in our DFT code relaxed it, after a search with a learned potential. It's the lowest structure found in which the adsorbate stays whole, but the search also met a lower product of a reaction. In that functional it lies at -1.35 eV from the clean slab and the free adsorbate.", "series": ["Core levels after adsorption of CHx on hydroxylated α-Al₂O₃(0001), with 15.3 bridging OH per nm², changing the number of H", "Core levels after adsorption of CH2 on hydroxylated crystalline oxides, changing the oxide", "Core levels after adsorption of CH2 on the metals, nitrides and oxides that meet in selective deposition, changing the surface", "Core levels after adsorption of CH2 on α-Al₂O₃(0001), changing how the surface is ended"], "slab": "The slab was cut from the bulk crystal, with 4 Al–O₃–Al layers, of which the lowest is held. Each outer Al was replaced by three H. Its back is bare and relaxed. Here its cell has 49 Al, 84 O, 23 H and C in all, on 1.37 nm², which makes 0.73 of the added species per nm².", "definition": "A binding energy is the energy that takes one electron out of that atom's core shell, with the other electrons relaxed and the nuclei held, as in the main line of an X-ray photoelectron spectrum (XPS). It counts from the clean face's vacuum level, with the substrate's own lines held where they are on the clean face, as spectra are aligned in practice. A measured spectrum counts from the sample's Fermi level, and so lies several eV lower, so it's the distances between the lines here, the substrate's included, that compare with one. A shift is this line less the other, so that a positive one is a higher binding energy. Its initial-state part is the change in the depth of the shell's Kohn–Sham level without a hole, and its final-state part is the rest, which is negative where the hole is better screened. Satellites, multiplets and vibrations are left out.", "method": "Plane-wave PAW DFT in VASP 6.6.1, in r²SCAN, HSE06 and PBEsol, all on that one structure, with a cutoff of 450 eV, real-space projectors, Gaussian smearing of 0.05 eV, the Γ point, and the Coulomb kernel cut off across the vacuum. The PAW files are Al_GW, O, H and C. Each energy is the difference of two self-consistent total energies, with and without the hole (ΔSCF). The hole is spherical and has no spin, and the rest of the core is frozen. The runs have no spin. The electron leaves the slab. Our own classical correction turns the thin slab, with a hole in every cell, into a thick solid with one hole. It treats the hole as a charge in a layered dielectric (after Komsa and Pasquarello, Phys. Rev. Lett. 110, 095505, 2013), whose permittivity is the slab's own answer to a field in r²SCAN. With a hole the bands' fillings are held, with few or no empty bands, so VASP's warnings of too few bands and of their order are expected. The energy is minimised until a step gains under 3 meV, or for at most 16 steps (twice, if those still gain over 30), in PBEsol from the ground state's orbitals, and then in each other functional from the last one's. That aims at the state which grows out of the ground state, though where the hole pulls an empty level down, electrons can drift into it. Charges are Bader's, from critic2, and count the hole's own. They're only a rough guide to a shift, since a hole makes its atom's basin swell, and the border between two atoms of one element moves easily. So a species' gain of Bader electrons overstates what the hole draws from the slab, most of all where its atom is bonded to the surface. A bond here is a distance within about 0.4 Å of the sum of two covalent radii.", "scale": "The calculation gives only differences, so each functional is made to match one measured line of each element, which no shift depends on: C 1s at 290.84 eV in CH4 gas (as given by Wang and Chong, 2025); O 1s at 539.9 eV in H2O gas (as given by Ozaki et al., 2016); Al 2p3/2 at 72.7 eV from the Fermi level in aluminium (as given by Preobrajenski et al., 2021), with HSE06 made to match r²SCAN on AlCl3 gas instead. ", "known_errors": "Our lab check was on OH, water and small molecules on oxides, half of them on TiO₂. r²SCAN missed 14 measured shifts between two lines of one element in one sample by 0.30 eV on average, or 11% of their mean size (HSE06 by 0.31 eV and PBEsol by 0.29 eV), and by 1.1 at most, and had the right sign in 14 of the 14 of 0.2 eV or more. It missed 4 distances between lines of unlike elements by 0.34 eV on average, or 0.16% (HSE06 by 0.26 eV and PBEsol by 0.53 eV), and by 0.5 at most. That met our own marks. The scale of Al is set in a metallic crystal, and carries over to other materials less well. On such scales r²SCAN's binding energies of gases were off from measurements by -0.1 to +0.1 eV for Sn, -1.2 to -0.3 eV for Ti, -1.1 to -0.3 eV for Cr, +0.3 to +0.4 eV for Fe and +0.2 to +0.9 eV for Co (at most 0.3%), and no other element was tested. A distance between such a line and another element's has that error too, and shifts between like compounds should be surer. On the molecules by which we chose the PAW files, r²SCAN's shifts differed on average from those of all-electron PySCF, whose whole core relaxes, by 0.05 eV for C (1%; 10 molecules; 0.03 eV in the final-state part alone), 0.03 eV for O (2%; 8 molecules; 0.05 eV in the final-state part alone) and 0.15 eV for Al (6%; 6 molecules; 0.09 eV in the final-state part alone). In tests on a few insulators and semiconductors, a line moved by 0.03 eV on average and 0.16 at most with the holes twice as far apart, at the same coverage (21 holes, in PBEsol); by 0.03 eV on average and 0.10 at most with a thicker slab (9 holes, in PBEsol); by 0.01 eV on average and 0.08 at most with a finer k-mesh (15 holes, in PBEsol); by 0.03 eV on average and 0.13 at most with a cutoff of 600 eV and exact projectors (9 holes, in r²SCAN). Between our thin slabs of one compound, the distance of the substrate's own lines from each other varies by up to about 0.4 eV (0.7 in SrTiO₃). No shift of a surface species from a free molecule was checked against measurements, and such a one also has the error of the face's vacuum level. The lines are for this coverage, and include the field of the species in the other cells. In three PBEsol tests outside metals, a quarter of the coverage moved a line by 0.14 to 0.37 eV, or 14 to 27% of the species' change to the vacuum level. A line also depends on its structure: bonds 0.02 Å shorter moved one molecule's Hf 4f by 0.22 eV.", "substrate": {"about": "Its own lines are of a hole on one atom near the clean slab's middle, which is only 4 Å under its outermost atoms, moved by their initial-state shifts to the mean of that element's atoms there.", "binding_energy_eV": {"Al 2p3/2": {"r²SCAN": 77.52, "HSE06": 77.42, "PBEsol": 77.28}, "O 1s": {"r²SCAN": 534.24, "HSE06": 534.16, "PBEsol": 534.34}}, "standard_deviation_of_those_atoms'_levels_in_r²SCAN_eV": {"Al": 0.13, "O": 0.04}, "electronic_permittivity_in_the_slab's_middle_in_r²SCAN": 3.2, "change_of_the_vacuum_level_from_the_clean_face's_in_r²SCAN_eV": 0.43}, "lines": [{"line": "C 1s", "atom": "C1", "which_is": "C in CH2, bonded to 2 H, and to O of the surface", "atoms_like_it_with_itself": 1, "bond_lengths_ang": {"H": [1.1, 1.1], "surface O": [1.56]}, "height_over_the_clean_face's_outermost_heavy_atom_ang": 1.5, "binding_energy_eV": {"r²SCAN": 288.47, "HSE06": 288.51, "PBEsol": 288.55}, "shifts": [{"from": "free CH4's C bonded to 4 H", "eV": {"r²SCAN": -2.37, "HSE06": -2.33, "PBEsol": -2.29}, "initial-state_part_in_r²SCAN_eV": -0.32, "final-state_part_in_r²SCAN_eV": -2.05}], "in_r²SCAN": {"bader_charge_without_and_with_the_hole_e": [-0.03, -0.6], "species'_gain_of_bader_electrons_with_the_hole": 0.59, "correction_for_the_hole's_images_already_included_eV": 2.32}}, {"line": "O 1s", "atom": "O2", "which_is": "surface O bonded to H and 2 Al, and to C of the species", "atoms_like_it_with_itself": 1, "bond_lengths_ang": {"H": [0.99], "Al": [1.9, 2.12], "species C": [1.56]}, "hydrogen_bonds": ["donated to O, 2.01 Å from the H", "donated to O, 1.98 Å from the H"], "height_over_the_clean_face's_outermost_heavy_atom_ang": 0.0, "binding_energy_eV": {"r²SCAN": 537.18, "HSE06": 537.12, "PBEsol": 537.25}, "shifts": [{"from": "the substrate's own line", "eV": {"r²SCAN": 2.94, "HSE06": 2.96, "PBEsol": 2.91}, "initial-state_part_in_r²SCAN_eV": 2.52, "final-state_part_in_r²SCAN_eV": 0.42}], "in_r²SCAN": {"bader_charge_without_and_with_the_hole_e": [-1.36, null], "correction_for_the_hole's_images_already_included_eV": 2.22}}], "agreement_of_the_functionals": {"shifts_whose_sign_they_agree_on": 2, "shifts_whose_sign_they_disagree_on": 0, "their_mean_span": "0.07 eV, or 3% of the shifts' mean size"}, "clean_face's_top_atoms'_binding_energies_in_r²SCAN_eV": ["O bonded to H and 2 Al, 0.0 Å deep: 535.89", "O bonded to 4 Al, 2.2 Å deep: 534.48"], "structure": {"about": "In Å, with z along the outward normal. The atoms with lines are numbered, and the rest of the species and the slab's nearest atoms follow.", "cell_ang": [[12.576, 0.0, 0.0], [-6.288, 10.891, 0.0], [0.0, 0.0, 19.0]], "atoms": ["C1 0.00 0.00 0.00", "O2 0.45 -0.20 -1.48", "H 0.93 0.31 0.49", "H -0.19 -1.03 0.34", "H 1.20 0.43 -1.60", "H -0.92 1.26 -0.69", "Al 0.75 -1.80 -2.45", "H -1.95 -0.35 -0.72", "Al -1.10 0.33 -2.82", "H 0.02 -3.18 -0.71", "O -1.27 1.72 -1.56", "H 1.52 2.59 -0.66", "O -0.37 -2.88 -1.53", "O 1.86 -0.81 -3.66", "O -0.62 -1.29 -3.66", "O -2.19 -0.68 -1.60", "O 2.28 -2.24 -1.58", "O 0.13 1.43 -3.69", "O 1.38 2.41 -1.59", "O 3.20 0.22 -1.54", "H 2.43 -2.00 -0.66", "H 3.56 -0.04 -0.69", "Al -0.19 2.88 -2.39", "H -2.52 -2.73 -1.49", "Al 3.46 -1.26 -2.75", "Al 1.66 0.82 -4.54"]}, "run_times": ["the ground state of a slab in VASP, in PBEsol and then r²SCAN and then HSE06, with its answer to a field (157 atoms): 1,483 s on 16 vCPUs (Intel Xeon).", "a core hole of a slab in VASP, in PBEsol and then r²SCAN and then HSE06, 2 runs (157 atoms): 625 to 818 s each on 16 vCPUs (AMD EPYC)."]}